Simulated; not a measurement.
{"material": "amorphous Si₀.₉Sn₀.₁O₂ on monolayer MoSe₂", "family": "amorphous insulators on monolayer channels", "design": {"channel": "MoSe2", "host": "Si", "guest": "Sn", "share": 0.1, "nitrogen": 0}, "what": "one periodic stack of amorphous Si₀.₉Sn₀.₁O₂ and monolayer MoSe₂, with two interfaces", "formula": "Mo12Sn5H8O96Se24Si41", "method": "A stack is periodic, with one perfect trigonal prismatic sheet of 12 formula units between the two faces of a film of the insulator. The film was melted and quenched alone by the learned potential PET-MAD, with every mass set to 25 u, and four hydrogens on each face, which extra anions balance (two H₂O in an oxide). Restraints kept it within 21 Å, the anions apart, and each hydrogen on an anion near its face. That potential, with D3's dispersion, laid the sheet on the film and set the stack's height. Then r²SCAN+rVV10 relaxed its atoms for up to about eight steps at Γ, and r²SCAN at one other k-point lined up the sheet and the film's middle by the potentials at their atoms. The insulator's edges are medians over 6 cells of the glass alone, which PET-MAD quenched and r²SCAN relaxed. They are from PBE0 with 1/ε∞ of exact exchange, in one snapshot of PET-MAD's zero-point and 300 K vibrations. The sheet is cut from the 2H crystal, as r²SCAN+rVV10 relaxes that. Its edges are the free sheet's in HSE06, each moved as spin–orbit coupling moves r²SCAN's. The code is our DFT code, but for the crystal, the spin–orbit shifts and the glass's ε∞, which are VASP's.", "check_against_measurements": {"summary": "This method failed its check, against 20 barriers for holes by photoemission on MoS₂ and WS₂ of one or more layers. A change of insulator was 1.31 eV off (root mean square), where 0.5 was allowed and predicting no change gives 1.28. The values were 1.0 eV off, and the worst, one each of TiO₂ and ZnO, 2.5 eV. Three changes of channel on silica were 0.95 eV off, against 0.57. Six conduction edges by internal photoemission were from 0.4 eV too low to 1.4 eV too high. These figures are from before hydrogen was tethered to the anions in the melt. The channel's gap, which the barrier for electrons subtracts, is unchecked, as are the density, the permittivity and the bonds.", "properties": {}}, "caveats": ["The barriers rest on the dipoles of the film's faces, which the potential and the assumed amount of hydrogen set, and the standard errors leave that out. The potential feels no long-range field, and nothing keeps a film unpolarised. So a stack's barriers are for the film's middle, between faces whose own can differ by 2 eV. An insulator that is grown on a sheet may meet it quite differently, and its screening of the sheet's gap isn't included.", "A stack has a gap if r²SCAN gives it over 0.3 eV at its one k-point. The others are averaged in, and the mean is unsound if they are the majority.", "By our own rule, a cell is partly crystallised if its cations' strongest Bragg peak is over half a perfect crystal's. Glassy ones have 0.15 to 0.4 of it, and some lie between.", "The hybrid's gaps of these glasses can miss those of real films by about 2 eV either way. Silica's is 9.9 eV against a measured 8.9 (Afanas'ev and Stesmans, 2000).", "The quick quench leaves defects in some films, such as molecules of water, or silicon with under four anions."], "this_stack": {"electron_barrier_ev": null, "hole_barrier_ev": null, "r2scan_gap_at_one_k_point_ev": 0.091}, "mean_of_all_stacks": {"electron_barrier_ev": null, "hole_barrier_ev": null, "percent_with_a_gap": 43.75}, "partly_crystallised": false, "strongest_bragg_peak_of_the_cations": 0.251, "closest_pair_across_without_hydrogen": {"atoms": "Se–O", "angstrom": 2.78}, "hydrogens_on_no_anion": 0, "oxygens_with_two_or_more_hydrogens": 0, "silicons_with_under_four_anions": 0, "quench_ps": 13.8, "structure_from_learned_potential": {"lattice_angstrom": [[11.46, 0.0, 0.0], [-5.73, 9.924, 0.0], [0.0, 0.0, 28.932]], "sites_fractional": [["Mo", 0.1752, 0.6626, 0.053], ["Se", 0.839, 0.3287, 0.9954], ["Se", 0.8399, 0.3294, 0.1099], ["Mo", 0.3399, 0.9964, 0.0531], ["Se", 0.0083, 0.6611, 0.9966], ["Se", 0.0079, 0.6627, 0.1091], ["Mo", 0.1734, 0.163, 0.0525], ["Se", 0.8387, 0.8304, 0.9954], ["Se", 0.8394, 0.832, 0.1085], ["Mo", 0.3401, 0.4958, 0.0525], ["Se", 0.0072, 0.1631, 0.9948], ["Se", 0.0062, 0.1624, 0.1097], ["Mo", 0.5065, 0.8304, 0.0528], ["Se", 0.1732, 0.4955, 0.9955], ["Se", 0.1732, 0.4947, 0.1101], ["Mo", 0.5063, 0.33, 0.0525], ["Se", 0.1745, 0.9965, 0.9957], ["Se", 0.1707, 0.9945, 0.1094], ["Mo", 0.6731, 0.6636, 0.0523], ["Se", 0.3405, 0.3299, 0.9949], ["Se", 0.3395, 0.3294, 0.1097], ["Mo", 0.8392, 0.9976, 0.052], ["Se", 0.5064, 0.6637, 0.9953], ["Se", 0.5066, 0.6632, 0.1097], ["Mo", 0.6725, 0.1628, 0.0529], ["Se", 0.3402, 0.8305, 0.9955], ["Se", 0.3402, 0.83, 0.1105], ["Mo", 0.8397, 0.4954, 0.0527], ["Se", 0.506, 0.1631, 0.9956], ["Se", 0.5061, 0.164, 0.1101], ["Mo", 0.0059, 0.829, 0.0521], ["Se", 0.6736, 0.4965, 0.9953], ["Se", 0.6731, 0.4971, 0.1095], ["Mo", 0.0061, 0.3286, 0.0526], ["Se", 0.6715, 0.9967, 0.9952], ["Se", 0.6731, 0.9966, 0.1099], ["Si", 0.0042, 0.8054, 0.8889], ["O", 0.6439, 0.543, 0.6769], ["O", 0.878, 0.6813, 0.9163], ["Si", 0.0242, 0.5616, 0.4647], ["O", 0.4589, 0.0039, 0.2457], ["O", 0.9078, 0.0421, 0.7326], ["Si", 0.7597, 0.9314, 0.8283], ["O", 0.6583, 0.9658, 0.7974], ["O", 0.4726, 0.6288, 0.6914], ["O", 0.1188, 0.947, 0.4239], ["Si", 0.4177, 0.401, 0.3584], ["Si", 0.1138, 0.0676, 0.4525], ["Si", 0.9332, 0.6034, 0.7281], ["Si", 0.4266, 0.1258, 0.5817], ["O", 0.352, 0.0549, 0.8186], ["Sn", 0.0437, 0.1101, 0.7814], ["O", 0.7028, 0.2833, 0.3872], ["O", 0.0443, 0.5411, 0.5181], ["O", 0.7538, 0.7942, 0.8125], ["O", 0.9678, 0.7794, 0.8347], ["O", 0.1263, 0.2936, 0.8052], ["Si", 0.3735, 0.9058, 0.5115], ["O", 0.2832, 0.1847, 0.6693], ["Si", 0.3201, 0.5696, 0.7089], ["O", 0.7442, 0.9699, 0.6597], ["Si", 0.1916, 0.6664, 0.7725], ["O", 0.8434, 0.036, 0.3649], ["O", 0.3935, 0.9592, 0.3287], ["Si", 0.9734, 0.1731, 0.382], ["O", 0.3499, 0.2111, 0.5798], ["O", 0.3139, 0.3389, 0.3151], ["O", 0.5796, 0.2172, 0.5635], ["O", 0.1504, 0.5676, 0.4363], ["O", 0.6196, 0.9991, 0.4064], ["Si", 0.1455, 0.0676, 0.2453], ["Si", 0.2429, 0.2075, 0.6171], ["O", 0.999, 0.9385, 0.2294], ["O", 0.0251, 0.7021, 0.4571], ["O", 0.1355, 0.8138, 0.2197], ["O", 0.2601, 0.1683, 0.4734], ["O", 0.8793, 0.4436, 0.4477], ["O", 0.7098, 0.3909, 0.6289], ["Si", 0.398, 0.1447, 0.6832], ["O", 0.5954, 0.2164, 0.3022], ["O", 0.7185, 0.7828, 0.7162], ["Si", 0.9851, 0.7898, 0.2277], ["O", 0.6815, 0.9368, 0.8765], ["O", 0.0319, 0.5748, 0.7608], ["O", 0.1046, 0.5356, 0.3478], ["O", 0.1905, 0.7733, 0.3868], ["O", 0.002, 0.5961, 0.6025], ["O", 0.918, 0.0423, 0.8339], ["O", 0.9692, 0.4936, 0.2713], ["Si", 0.6451, 0.3267, 0.3436], ["O", 0.5085, 0.5605, 0.3501], ["Si", 0.6029, 0.6255, 0.7132], ["O", 0.1664, 0.4365, 0.2747], ["O", 0.622, 0.8098, 0.359], ["O", 0.5191, 0.8858, 0.6105], ["O", 0.4241, 0.8553, 0.8523], ["O", 0.9344, 0.904, 0.6652], ["O", 0.3531, 0.0024, 0.5469], ["O", 0.137, 0.0091, 0.7724], ["O", 0.9167, 0.6933, 0.2735], ["Si", 0.8257, 0.9254, 0.6942], ["Si", 0.6548, 0.0234, 0.461], ["O", 0.3774, 0.4631, 0.8333], ["O", 0.0305, 0.6943, 0.6856], ["O", 0.7648, 0.4692, 0.3234], ["O", 0.2926, 0.4563, 0.7469], ["Si", 0.6717, 0.4178, 0.6799], ["O", 0.092, 0.087, 0.6048], ["Si", 0.8227, 0.6991, 0.8084], ["O", 0.2042, 0.0164, 0.2862], ["O", 0.141, 0.8026, 0.902], ["O", 0.8053, 0.4623, 0.7114], ["O", 0.2077, 0.4954, 0.6692], ["O", 0.4196, 0.0796, 0.6357], ["O", 0.7354, 0.1864, 0.4674], ["O", 0.0957, 0.4312, 0.5872], ["Si", 0.9983, 0.9246, 0.6143], ["Si", 0.2313, 0.4753, 0.6156], ["O", 0.2542, 0.1271, 0.2019], ["O", 0.344, 0.0365, 0.7252], ["Sn", 0.5348, 0.4357, 0.8184], ["O", 0.3583, 0.6166, 0.5985], ["O", 0.221, 0.5728, 0.8103], ["O", 0.6978, 0.1521, 0.6269], ["O", 0.4842, 0.2878, 0.8695], ["O", 0.2285, 0.693, 0.2778], ["O", 0.2793, 0.8786, 0.4679], ["O", 0.023, 0.951, 0.9041], ["O", 0.7252, 0.5645, 0.8381], ["Si", 0.9955, 0.4811, 0.5687], ["O", 0.459, 0.6994, 0.2885], ["Si", 0.5267, 0.0515, 0.2977], ["Sn", 0.2695, 0.8858, 0.2731], ["O", 0.3364, 0.7743, 0.5425], ["O", 0.0927, 0.8567, 0.6144], ["Si", 0.3701, 0.7642, 0.5964], ["Si", 0.1676, 0.3061, 0.2966], ["Si", 0.2553, 0.4474, 0.8011], ["Si", 0.2072, 0.6391, 0.3861], ["Sn", 0.4012, 0.3602, 0.4714], ["Si", 0.6824, 0.9687, 0.3604], ["O", 0.5377, 0.28, 0.6955], ["O", 0.7575, 0.0227, 0.5687], ["Si", 0.1178, 0.5406, 0.2919], ["Si", 0.8093, 0.2948, 0.4261], ["O", 0.5844, 0.1152, 0.8518], ["O", 0.5249, 0.9665, 0.4936], ["O", 0.0584, 0.139, 0.4179], ["O", 0.0625, 0.2526, 0.3384], ["Si", 0.711, 0.2774, 0.5966], ["Si", 0.4968, 0.1857, 0.8332], ["O", 0.5569, 0.2872, 0.789], ["Si", 0.6778, 0.0037, 0.6165], ["O", 0.8463, 0.3518, 0.5662], ["Si", 0.2616, 0.9784, 0.7739], ["O", 0.7425, 0.9521, 0.4741], ["O", 0.358, 0.6699, 0.3755], ["Sn", 0.8491, 0.9601, 0.5278], ["O", 0.342, 0.3733, 0.4071], ["Si", 0.8509, 0.5307, 0.2769], ["O", 0.2175, 0.8191, 0.7816], ["O", 0.2526, 0.7605, 0.6299], ["O", 0.5761, 0.5546, 0.7626], ["O", 0.8698, 0.6807, 0.7571], ["Si", 0.4815, 0.684, 0.3425], ["O", 0.9246, 0.2693, 0.4054], ["Si", 0.5802, 0.973, 0.8451], ["Si", 0.1539, 0.8301, 0.4329], ["O", 0.8779, 0.7053, 0.1863], ["O", 0.5193, 0.3407, 0.3603], ["O", 0.8808, 0.858, 0.5757], ["Si", 0.0964, 0.7264, 0.634], ["O", 0.1188, 0.1897, 0.2578], ["O", 0.6479, 0.0253, 0.3141], ["O", 0.0146, 0.0074, 0.4966], ["O", 0.7491, 0.466, 0.232], ["O", 0.2933, 0.6849, 0.7303], ["O", 0.2604, 0.3535, 0.6112], ["H", 0.6763, 0.375, 0.2361], ["H", 0.3237, 0.1034, 0.2037], ["H", 0.8152, 0.612, 0.1944], ["H", 0.3766, 0.6989, 0.2796], ["H", 0.219, 0.8498, 0.8823], ["H", 0.4048, 0.7634, 0.8507], ["H", 0.8096, 0.6177, 0.8949], ["H", 0.9838, 0.9894, 0.8834]]}, "structure_after_r2scan": {"lattice_angstrom": [[11.46, 0.0, 0.0], [-5.73, 9.924, 0.0], [0.0, 0.0, 28.932]], "sites_fractional": [["Mo", 0.2084, 0.6612, 0.0501], ["Se", 0.8724, 0.3261, 0.9926], ["Se", 0.8728, 0.3267, 0.1078], ["Mo", 0.3683, 0.9906, 0.0501], ["Se", 0.0392, 0.655, 0.9926], ["Se", 0.0394, 0.6572, 0.1074], ["Mo", 0.2075, 0.1603, 0.0498], ["Se", 0.8702, 0.8274, 0.9931], ["Se", 0.8732, 0.8292, 0.1067], ["Mo", 0.3689, 0.4911, 0.05], ["Se", 0.0382, 0.1575, 0.9922], ["Se", 0.0387, 0.1568, 0.1078], ["Mo", 0.5381, 0.8234, 0.0502], ["Se", 0.2036, 0.4914, 0.9925], ["Se", 0.2038, 0.4916, 0.1078], ["Mo", 0.5373, 0.3225, 0.0498], ["Se", 0.2043, 0.9915, 0.9922], ["Se", 0.201, 0.9888, 0.1069], ["Mo", 0.7067, 0.6612, 0.0503], ["Se", 0.3727, 0.3261, 0.9919], ["Se", 0.3721, 0.3255, 0.1076], ["Mo", 0.8677, 0.9938, 0.0499], ["Se", 0.5378, 0.6575, 0.9925], ["Se", 0.5375, 0.6571, 0.1078], ["Mo", 0.7064, 0.161, 0.0503], ["Se", 0.3731, 0.8262, 0.9922], ["Se", 0.3727, 0.8262, 0.1081], ["Mo", 0.8694, 0.4923, 0.0501], ["Se", 0.5373, 0.1569, 0.9923], ["Se", 0.5366, 0.1568, 0.1077], ["Mo", 0.0371, 0.8206, 0.0492], ["Se", 0.7032, 0.492, 0.9925], ["Se", 0.7029, 0.4916, 0.1074], ["Mo", 0.0381, 0.3223, 0.0502], ["Se", 0.7023, 0.9928, 0.9923], ["Se", 0.703, 0.9926, 0.108], ["Si", 0.0128, 0.8105, 0.8866], ["O", 0.6348, 0.5594, 0.6779], ["O", 0.8949, 0.6825, 0.9156], ["Si", 0.9966, 0.5534, 0.4627], ["O", 0.4769, 0.9864, 0.245], ["O", 0.8997, 0.0564, 0.735], ["Si", 0.7536, 0.946, 0.8299], ["O", 0.655, 0.9824, 0.7981], ["O", 0.4619, 0.6423, 0.6935], ["O", 0.0894, 0.9417, 0.4235], ["Si", 0.4114, 0.3613, 0.3616], ["Si", 0.0793, 0.0613, 0.4511], ["Si", 0.9241, 0.6183, 0.7284], ["Si", 0.4187, 0.1375, 0.5839], ["O", 0.3419, 0.068, 0.8206], ["Sn", 0.0355, 0.1259, 0.7835], ["O", 0.676, 0.2724, 0.3903], ["O", 0.0237, 0.5594, 0.5172], ["O", 0.7455, 0.8075, 0.8143], ["O", 0.9608, 0.7908, 0.8342], ["O", 0.1168, 0.3085, 0.8081], ["Si", 0.3408, 0.9098, 0.5123], ["O", 0.2752, 0.2022, 0.6697], ["Si", 0.3081, 0.5813, 0.7096], ["O", 0.731, 0.9868, 0.664], ["Si", 0.1815, 0.6808, 0.7733], ["O", 0.8338, 0.0083, 0.3726], ["O", 0.3969, 0.9427, 0.3267], ["Si", 0.9564, 0.1609, 0.3794], ["O", 0.3472, 0.2282, 0.5815], ["O", 0.2927, 0.315, 0.3239], ["O", 0.5723, 0.2235, 0.5653], ["O", 0.1244, 0.5601, 0.4355], ["O", 0.6029, 0.9737, 0.4061], ["Si", 0.1548, 0.0589, 0.2425], ["Si", 0.2363, 0.225, 0.6172], ["O", 0.0102, 0.9268, 0.2272], ["O", 0.9827, 0.6823, 0.4471], ["O", 0.1454, 0.8003, 0.217], ["O", 0.2061, 0.1437, 0.485], ["O", 0.8581, 0.4192, 0.4509], ["O", 0.6963, 0.4081, 0.6283], ["Si", 0.3889, 0.1613, 0.6845], ["O", 0.6143, 0.1939, 0.3028], ["O", 0.7108, 0.7977, 0.7177], ["Si", 0.9957, 0.7775, 0.2256], ["O", 0.6721, 0.9514, 0.8774], ["O", 0.0215, 0.5894, 0.7618], ["O", 0.1164, 0.552, 0.345], ["O", 0.1892, 0.7823, 0.3917], ["O", 0.9934, 0.6128, 0.6032], ["O", 0.9122, 0.0544, 0.8365], ["O", 0.9917, 0.4945, 0.2654], ["Si", 0.6527, 0.3157, 0.3391], ["O", 0.4597, 0.5144, 0.3783], ["Si", 0.5939, 0.6411, 0.7146], ["O", 0.1725, 0.4252, 0.2768], ["O", 0.6129, 0.7742, 0.3682], ["O", 0.513, 0.9078, 0.6124], ["O", 0.4165, 0.8711, 0.8512], ["O", 0.9236, 0.9239, 0.6647], ["O", 0.3401, 0.0167, 0.5484], ["O", 0.1276, 0.0239, 0.7747], ["O", 0.9249, 0.6816, 0.2713], ["Si", 0.8166, 0.9414, 0.696], ["Si", 0.6148, 0.0015, 0.4611], ["O", 0.3701, 0.4796, 0.8337], ["O", 0.0226, 0.7106, 0.6864], ["O", 0.7909, 0.4486, 0.3218], ["O", 0.2778, 0.467, 0.7477], ["Si", 0.6623, 0.4341, 0.6801], ["O", 0.0862, 0.1044, 0.6042], ["Si", 0.8139, 0.7123, 0.8091], ["O", 0.2253, 0.0122, 0.2805], ["O", 0.1503, 0.8058, 0.8948], ["O", 0.797, 0.4774, 0.7109], ["O", 0.1979, 0.5078, 0.6692], ["O", 0.4095, 0.092, 0.6379], ["O", 0.7215, 0.1623, 0.4661], ["O", 0.0971, 0.4591, 0.5844], ["Si", 0.9895, 0.943, 0.6141], ["Si", 0.2266, 0.4943, 0.6154], ["O", 0.2564, 0.1201, 0.197], ["O", 0.3355, 0.0547, 0.727], ["Sn", 0.5268, 0.4511, 0.8192], ["O", 0.357, 0.6378, 0.6017], ["O", 0.2126, 0.5886, 0.8114], ["O", 0.6908, 0.1732, 0.6318], ["O", 0.4781, 0.3036, 0.8706], ["O", 0.2541, 0.6869, 0.2726], ["O", 0.2132, 0.8591, 0.4795], ["O", 0.0348, 0.9553, 0.9053], ["O", 0.7169, 0.578, 0.8393], ["Si", 0.9875, 0.4999, 0.5685], ["O", 0.4398, 0.6307, 0.3036], ["Si", 0.5369, 0.0289, 0.2982], ["Sn", 0.2838, 0.8756, 0.2685], ["O", 0.3349, 0.7918, 0.5442], ["O", 0.0821, 0.873, 0.6152], ["Si", 0.3651, 0.7836, 0.5985], ["Si", 0.1575, 0.2872, 0.2977], ["Si", 0.2455, 0.4625, 0.8023], ["Si", 0.1999, 0.6447, 0.3888], ["Sn", 0.3976, 0.2792, 0.4734], ["Si", 0.6727, 0.9342, 0.3648], ["O", 0.5291, 0.2964, 0.6964], ["O", 0.7593, 0.0516, 0.574], ["Si", 0.136, 0.5409, 0.2898], ["Si", 0.7878, 0.2756, 0.4256], ["O", 0.5765, 0.1299, 0.8515], ["O", 0.4729, 0.9776, 0.4804], ["O", 0.0662, 0.1599, 0.4139], ["O", 0.0281, 0.2246, 0.3312], ["Si", 0.7041, 0.2935, 0.5987], ["Si", 0.4871, 0.1996, 0.8341], ["O", 0.5428, 0.3003, 0.7895], ["Si", 0.6708, 0.0253, 0.6205], ["O", 0.8406, 0.3659, 0.569], ["Si", 0.2524, 0.9934, 0.7752], ["O", 0.6612, 0.908, 0.4886], ["O", 0.3525, 0.6729, 0.3861], ["Sn", 0.8155, 0.9629, 0.5296], ["O", 0.3611, 0.2644, 0.406], ["Si", 0.867, 0.5194, 0.2744], ["O", 0.2091, 0.8341, 0.7822], ["O", 0.2443, 0.7782, 0.6306], ["O", 0.567, 0.5695, 0.7638], ["O", 0.8582, 0.6933, 0.7574], ["Si", 0.4635, 0.6482, 0.3586], ["O", 0.8985, 0.2548, 0.3983], ["Si", 0.5733, 0.988, 0.8448], ["Si", 0.1198, 0.8217, 0.4338], ["O", 0.8919, 0.6927, 0.1833], ["O", 0.5368, 0.3554, 0.3383], ["O", 0.8743, 0.8756, 0.5745], ["Si", 0.0875, 0.7433, 0.6346], ["O", 0.1262, 0.1781, 0.2573], ["O", 0.6442, 0.9839, 0.3157], ["O", 0.9438, 0.9967, 0.4821], ["O", 0.7611, 0.4531, 0.2307], ["O", 0.2812, 0.6967, 0.7309], ["O", 0.2531, 0.3707, 0.6103], ["H", 0.6944, 0.3592, 0.2338], ["H", 0.3415, 0.1252, 0.2028], ["H", 0.8251, 0.6015, 0.1924], ["H", 0.392, 0.6698, 0.2881], ["H", 0.2308, 0.8629, 0.8772], ["H", 0.3926, 0.7777, 0.8492], ["H", 0.8192, 0.6226, 0.8958], ["H", 0.9937, 0.9953, 0.8865]]}, "definitions": "The barrier for holes is the channel's valence edge less the insulator's, and that for electrons is the insulator's conduction edge less the channel's. By our own rule, the glass's valence edge passes over one filled level for every 20 anions, which in oxides usually puts it 0.2 to 0.7 eV under the highest, and with nitrogen can put it further. Its conduction edge passes over up to as many empty levels that are spread over fewer than ten atoms.", "notes_on_the_results": {"why_null": "Most of this design's stacks have no gap, so charge can cross their interfaces and pin the line-up. The mean barriers are left null, as are those of each stack with no gap."}, "run_times": ["r²SCAN and HSE06 on the channel in our DFT code, 2 runs (3 to 12 atoms): 10 to 58 s each on 16 vCPUs (AMD EPYC).", "melt, quench and vibrations of the glass with PET-MAD, 6 runs (117 atoms): 1,488 to 1,783 s each on 4 vCPUs (Intel Xeon).", "r²SCAN relaxation of the glass in our DFT code, 6 runs (117 atoms): 205 to 580 s each on 16 vCPUs (AMD EPYC, Intel Xeon).", "levels of the glass in our DFT code, once with HSE06 and twice with dielectric-dependent PBE0, 6 runs (117 atoms): 222 to 464 s each on 16 vCPUs (AMD EPYC).", "melt and quench of the film with PET-MAD, 16 runs (150 atoms): 1,483 to 2,950 s each on 4 vCPUs (AMD EPYC, Intel Xeon).", "relaxation of the sheet on the film with PET-MAD and D3, 16 runs (186 atoms): 388 to 868 s each on 4 vCPUs (AMD EPYC, Intel Xeon).", "r²SCAN+rVV10 relaxation of the stack in our DFT code, 16 runs (186 atoms): 90 to 1,015 s each on 16 vCPUs (AMD EPYC, Intel Xeon)."]}